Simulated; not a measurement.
{"formula": "Rb4OsO4", "space_group": "I4/m", "property": "altermagnetism and spin splitting", "method": {"name": "r²SCAN", "program": "dft", "known_error": "Its classing of a given order agreed with a second analysis for all 137 antiferromagnets in our tests, so it is as sure as the calculated order and structure."}, "notes": ["These values belong to the calculated collinear order, which may well not be the real one, and another order would have others.", "The values leave out spin–orbit coupling.", "The remaining notes are on the crystal's structure and ground state.", "With spin–orbit coupling a gap in r²SCAN is usually too narrow, so it needn't be nearer the real one than the gap without.", "The magnetic orders were compared without spin–orbit coupling, which is strong on Os, and can change which is lowest.", "r²SCAN can choose the wrong magnetic order, or give one to a crystal that really has none."], "caution": "The crystal's structure or ground state is in some doubt; see the notes after the results.", "values": {"is_altermagnet": false, "largest_spin_moment_within_a_sphere_μB": 0.81}, "structure": {"cell": {"a": 8.12, "c": 5.68}, "sites": [["Rb", "8h", 0.2067, 0.4071, 0], ["Os", "2a", 0, 0, 0], ["O", "8h", 0.0709, 0.777, 0]], "relaxed_in": "r²SCAN", "starting_structure": "a calculated one from the Alexandria database"}, "ground_state": {"method": "r²SCAN", "program": "dft", "energy_above_hull_meV_per_atom": 0, "magnetic_order": "antiferromagnetic"}, "notes_on_the_results": {"notes": ["In the calculated order, spins are opposed in all of the Os–Os pairs at 5.68 Å and in half at 6.41 Å. The real crystal's pattern can be another.", "It isn't an altermagnet, since a translation takes one spin's atoms to the other's, which makes the two spins' bands the same at every k-point. None of the orders that were searched is one.", "The remaining notes are on the crystal's structure and ground state.", "Without a U, the gap in r²SCAN of a compound with moments on an open d shell can be several times too narrow."]}}